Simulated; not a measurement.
{"step": "Si–H + H′₂ → Si–H′ + HH′", "site": "a dangling bond on Si, backed by three Si (a centre of the Pb family)", "place": "0.8 Å into the Si from interface 1, Si(001) under Si₂N₂O", "stack": "Si₂N₂O on Si(001)", "series": ["a molecule that takes the H off one passivated site (at H119, a dangling bond on Si, backed by three Si (a centre of the Pb family)) in a stack of Si₂N₂O on Si(001), by the molecule", "the step X–H + H′₂ → X–H′ + HH′ (X is the site's own atom), at the dangling bonds in a stack of Si₂N₂O on Si(001)"], "model": "The clean cell has 244 atoms and is 11.5 × 11.5 Å in the plane. It repeats 18 Å of Si and 10 Å of amorphous Si₂N₂O, with no vacuum. In the plane the Si has r²SCAN's lattice constant (a = 5.444 Å). The film is one small, fully bonded network of about 2.9 g/cm³, which stands in for the glass. The channel's atoms with one, two and three bonds to O or N number 2, 6 and 1 at interface 1, and 2, 6 and 1 at interface 2. The cell is one of 48 networks that were annealed by switching bonds under a model of springs, with eight H atoms on chosen sorts of site. The learned potential PET-MAD relaxed the lowest, and r²SCAN chose among eight for a low energy, a clean gap, a small field in the channel and a usual density. The first choice broke bonds as it aged, and this is a later one. The cell was aged until 47 anneals and pushes with PET-MAD proposed nothing that r²SCAN put 0.01 eV lower. r²SCAN then relaxed its atoms and its period. A real interface has many local structures, and this is only one.", "method": "Plane-wave PAW DFT in our DFT code, with waves that fade out about a cutoff of 510 eV and end at 561, the one k-point (¼, ¼, ¼) and 0.01 eV of Gaussian smearing. A model of springs sketched routes for this step, with its possible partners and the sides from which they meet. A learned potential followed those, and proposed 2 routes. The meta-GGA r²SCAN took a single point at each one's top, and relaxed the ends of each, with all atoms free in a fixed lattice. It ran a climbing-image nudged elastic band of five inner images on 2 of them, and the one with about the lowest top is given, with a preference for the named bonds and for low ends. That path dipped under an end, so it was run again from the dip. The screened hybrid HSE06 then relaxed that route's ends and band again. The values in the double range-separated hybrid HISS are single points on HSE06's structures. The values in r²SCAN+rVV10 and the GGA RPBE are single points on r²SCAN's structures. The periodic images of each stage's fitted dipole are removed by this study's own model of layered dielectrics. Every functional's start, top and end were solved with a search for lower electronic states. This is one step at one site of one model, and another mechanism can be lower. The energies have no vibrations, tunnelling or temperature.", "known_errors": "Against 10 measured activation energies of H₂'s reaction with dangling bonds and of the H's loss, with zero-point terms, HSE06 was 0.35 eV off on average (16% of their size). That missed our marks, but beat predicting no change between like cases. The others' mean misses were: HISS 0.36 eV (17%), r²SCAN 0.39 eV (18%). At the Si and Ge of a channel, its barriers counted from H₂ in the gas were on average 0.33 eV too low (21%), and its energies to free an H atom 0.48 eV too high (18%). Some of the measured barriers count from H₂ dissolved in the oxide, which could move that first error by 0.1 eV (6%) either way. Those are all in Si, SiGe, SiC or SiO₂, and no other material's, passivant's or step's energy was checked. In 162 cases drawn at random, a wider search from another seed found a top over 0.1 eV lower in r²SCAN for 11, by up to 1.05 eV (65% of its barrier). In 124 cases, VASP's r²SCAN barrier on the same structures differed by 0.01 eV on average (0.9%).", "conventions": "The reaction energy is the end's less the start's. Each is this route's own local minimum, with the reactants or the products side by side, and their lowest form can lie well under it. Atoms keep their numbers in the clean stack, but for added ones and the site's own H, which follow those, and z runs across the layers. Each near atom is given in one periodic image, so a bond may cross the cell's edge. An IAO charge is an atom's charge in our DFT code's intrinsic atomic orbitals.", "bonds_in_HSE06": {"broken": ["Si115–H245", "H246–H247"], "formed": ["Si115–H246", "H245–H247"]}, "barrier_eV": {"HSE06": 2.41, "HISS": 2.62, "r²SCAN": 2.38, "r²SCAN+rVV10": 2.37, "RPBE": 2.28}, "reverse_barrier_eV": {"HSE06": 2.51, "HISS": 2.74, "r²SCAN": 2.48, "r²SCAN+rVV10": 2.47, "RPBE": 2.32}, "reaction_energy_eV": {"HSE06": -0.11, "HISS": -0.12, "r²SCAN": -0.1, "r²SCAN+rVV10": -0.1, "RPBE": -0.04}, "eV over the neutral passivated site alone and H₂ in the gas": {"start": {"HSE06": 0.62, "HISS": 0.56, "r²SCAN": 0.56, "r²SCAN+rVV10": 0.46, "RPBE": 0.91}, "top": {"HSE06": 3.02, "HISS": 3.18, "r²SCAN": 2.94, "r²SCAN+rVV10": 2.83, "RPBE": 3.19}, "end": {"HSE06": 0.51, "HISS": 0.44, "r²SCAN": 0.46, "r²SCAN+rVV10": 0.36, "RPBE": 0.87}}, "agreement_of_the_functionals": {"spread_of_the_barrier": "0.34 eV, or 14% of HSE06's barrier", "all_give_the_reaction_energy_one_sign": true}, "paths": {"HSE06": {"distance_along_it_angstrom": [0.0, 0.8, 1.79, 2.65, 3.69, 5.13, 5.99], "uncorrected_energy_eV": [0.0, 0.07, 0.57, 2.41, 1.44, 0.12, -0.11], "lengths_angstrom": {"Si115–H245": [1.47, 1.47, 1.48, 1.7, 2.48, 3.16, 3.56], "Si115–H246": [2.95, 2.94, 2.35, 1.68, 1.52, 1.48, 1.47], "H245–H247": [2.03, 1.8, 1.64, 0.92, 0.74, 0.74, 0.75], "H246–H247": [0.74, 0.74, 0.74, 1.2, 1.59, 1.72, 1.89]}}, "r²SCAN": {"distance_along_it_angstrom": [0.0, 0.55, 2.29, 3.47, 4.44, 5.34, 5.51], "uncorrected_energy_eV": [0.0, 0.05, 2.38, 1.15, 0.25, -0.09, -0.1], "lengths_angstrom": {"Si115–H245": [1.47, 1.47, 1.71, 2.57, 3.05, 3.5, 3.55], "Si115–H246": [2.95, 2.92, 1.68, 1.51, 1.48, 1.47, 1.47], "H245–H247": [2.04, 1.86, 0.93, 0.74, 0.74, 0.74, 0.74], "H246–H247": [0.74, 0.73, 1.18, 1.63, 1.71, 1.83, 1.88]}}}, "hydrogen's_vibrations_in_r²SCAN": {"moving_atoms_with_all_others_held": ["H245", "H246", "H247"], "harmonic_modes_per_cm": {"start": [198, 365, 419, 539, 623, 639, 784, 2272, 4473], "top": ["1293i", 376, 452, 662, 1059, 1194, 1534, 1851, 2257], "end": [263, 305, 456, 598, 616, 691, 756, 2245, 4345]}, "zero_point_energy_to_add_eV": {"barrier": {"H": -0.057, "D": -0.041}, "reverse_barrier": {"H": -0.055, "D": -0.039}, "reaction_energy": {"H": -0.002, "D": -0.002}}}, "rates": {"about": "Estimates as (kT/h) exp(−barrier/kT), with any zero-point term above, and with no entropy or tunnelling. They are for atoms that already lie as at that end, so the supply of a reactant isn't in them. A barrier under 0.15 eV has none, nor has a path with no top between its ends, or an end that is held or that lies over a dip. The isotope ratio is from the harmonic partition functions of the modes above. An error of 0.1 eV is a factor of 18 at 125 °C, and of 6 at 400 °C.", "forward at 125 °C": {"log10_per_second": {"HSE06": -16.9, "HISS": -19.5, "r²SCAN": -16.5, "r²SCAN+rVV10": -16.4, "RPBE": -15.2}, "spread_in_decades": 4.3, "rate_over_that_with_D_for_every_moving_H": 2.7}, "forward at 400 °C": {"log10_per_second": {"HSE06": -4.5, "HISS": -6.0, "r²SCAN": -4.2, "r²SCAN+rVV10": -4.2, "RPBE": -3.5}, "spread_in_decades": 2.5, "rate_over_that_with_D_for_every_moving_H": 2.3}, "reverse at 125 °C": {"log10_per_second": {"HSE06": -18.2, "HISS": -21.1, "r²SCAN": -17.8, "r²SCAN+rVV10": -17.7, "RPBE": -15.8}, "spread_in_decades": 5.3, "rate_over_that_with_D_for_every_moving_H": 2.6}, "reverse at 400 °C": {"log10_per_second": {"HSE06": -5.2, "HISS": -7.0, "r²SCAN": -5.0, "r²SCAN+rVV10": -4.9, "RPBE": -3.8}, "spread_in_decades": 3.2, "rate_over_that_with_D_for_every_moving_H": 2.2}}, "electrons_in_HSE06": {"gap of Si, eV": 1.13, "start": {"iao_charges": {"H245": -0.1, "H246": 0.03, "H247": -0.02, "Si115": 0.1}}, "top": {"iao_charges": {"H245": -0.04, "H246": -0.22, "H247": 0.15, "Si115": 0.29}}, "end": {"iao_charges": {"H245": 0.01, "H246": -0.1, "H247": 0.02, "Si115": 0.09}}}, "ends_in_HSE06": {"start": [{"atom": "H245", "bonds_angstrom": {"Si115": 1.467}}, {"atom": "H246", "bonds_angstrom": {"H247": 0.738}}, {"atom": "H247", "bonds_angstrom": {"H246": 0.738}}, {"atom": "Si115", "bonds_angstrom": {"H245": 1.467, "Si100": 2.344, "Si106": 2.406, "Si118": 2.466}, "bond_angles_degrees": [99.2, 105.5, 105.5, 110.6, 112.8, 120.9]}], "end": [{"atom": "H245", "bonds_angstrom": {"H247": 0.746}}, {"atom": "H246", "bonds_angstrom": {"Si115": 1.472}}, {"atom": "H247", "bonds_angstrom": {"H245": 0.746}}, {"atom": "Si115", "bonds_angstrom": {"H246": 1.472, "Si100": 2.35, "Si106": 2.432, "Si118": 2.437}, "bond_angles_degrees": [102.1, 104.0, 106.6, 110.9, 111.9, 119.9]}]}, "near_atoms_in_HSE06_angstrom": {"start": {"H247": [0.42, 0.81, 1.0], "H245": [-0.73, -0.14, -0.36], "H246": [0.03, 1.08, 1.56], "Si115": [-0.91, 1.02, -1.24], "O237": [2.48, 0.05, 0.03], "N136": [-2.31, -0.42, 1.53], "O236": [-1.26, -2.45, -0.42], "Si190": [-1.71, -1.98, 1.05], "Si100": [0.97, 0.76, -2.62], "O239": [-0.44, -2.26, 2.01], "Si189": [2.72, -1.23, 0.98], "N161": [1.79, -0.94, 2.5], "Si109": [2.77, 1.2, -1.13], "Si118": [-0.8, 3.16, -0.02], "O224": [-0.54, 0.04, 3.41], "Si196": [0.28, -1.37, 3.17], "Si106": [-2.8, 0.49, -2.63], "N155": [2.35, 1.88, 2.34], "Si177": [-2.15, -0.19, 3.26], "N138": [0.46, 3.62, 1.16], "Si216": [2.1, 3.12, 1.23], "N157": [2.67, 2.86, -0.43], "Si184": [-3.91, -0.18, 1.05], "N128": [2.92, -2.78, 0.16], "Si211": [2.34, 0.47, 3.34], "Si93": [0.94, -1.4, -3.77], "Si117": [-1.2, -3.86, -1.29], "Si103": [0.87, -3.49, -2.51], "Si112": [2.81, -3.88, -1.19]}, "top, those over 0.1 Å from the start": {"H247": [0.0, 0.0, 0.0], "H245": [-0.52, -0.54, -0.54], "H246": [0.5, 1.08, 0.18], "Si115": [-0.65, 1.09, -1.04], "O237": [2.61, 0.02, 0.01], "O224": [-0.51, 0.05, 3.31], "Si106": [-2.7, 0.42, -2.53]}, "end, those over 0.1 Å from the start": {"H247": [0.8, -1.2, -0.39], "H245": [0.87, -1.93, -0.22], "H246": [-0.64, 0.0, -0.15], "O237": [2.61, 0.12, 0.06], "O236": [-1.4, -2.43, -0.47]}}, "other_routes_in_r²SCAN": ["Its top lies 0.73 eV under the given one's, and in it Si115–Si118 also breaks, Si115–H245 doesn't change as named, Si115–H247 also forms, Si118–H246 also forms and Si115–H246 doesn't change as named."], "run_times": ["r²SCAN relaxation in our DFT code (244 atoms): 43 s on 16 vCPUs (AMD EPYC).", "r²SCAN single point with a search for lower states in our DFT code (244 atoms): 87 s on 16 vCPUs (AMD EPYC).", "sketches of the reaction's routes from a model of springs: 4 s on 2 vCPUs (Intel Xeon).", "searches for saddles and their ends with a learned potential, and not DFT (246 atoms): 29 s on one shared H100.", "r²SCAN single point in our DFT code, 2 runs (246 atoms): 45 to 89 s each on 16 vCPUs (Intel Xeon).", "r²SCAN relaxation of a reaction's end in our DFT code, 5 runs (246 atoms): 55 to 212 s each on 16 vCPUs (AMD EPYC, Intel Xeon).", "r²SCAN elastic band in our DFT code, 2 runs (246 atoms): 1,540 to 2,570 s each on 16 vCPUs (AMD EPYC, Intel Xeon).", "r²SCAN relaxation of a reaction's end in our DFT code (246 atoms): 12 s on one H100.", "r²SCAN elastic band in our DFT code (246 atoms): 55 s on one H100.", "r²SCAN single point with a search for lower states in our DFT code, 3 runs (246 atoms): 11 to 22 s each on one H100.", "HSE06 relaxation in our DFT code (244 atoms): 251 s on 16 vCPUs (AMD EPYC).", "HSE06 single point with a search for lower states in our DFT code (244 atoms): 364 s on 32 vCPUs (AMD EPYC).", "HSE06 relaxation of a reaction's end in our DFT code, 2 runs (246 atoms): 15 to 17 s each on one H100.", "HSE06 elastic band in our DFT code (246 atoms): 98 s on one H100.", "HSE06 single point with a search for lower states in our DFT code, 3 runs (246 atoms): 34 to 46 s each on one H100.", "HISS single point with a search for lower states in our DFT code, 3 runs (246 atoms): 46 to 64 s each on one H100.", "HISS single point with a search for lower states in our DFT code (244 atoms): 365 s on 32 vCPUs (AMD EPYC).", "RPBE single point with a search for lower states in our DFT code, 3 runs (246 atoms): 9 to 10 s each on one H100.", "RPBE single point with a search for lower states in our DFT code (244 atoms): 56 s on 16 vCPUs (AMD EPYC).", "r²SCAN+rVV10 single point with a search for lower states in our DFT code, 3 runs (246 atoms): 11 to 18 s each on one H100.", "r²SCAN+rVV10 single point with a search for lower states in our DFT code (244 atoms): 101 s on 16 vCPUs (AMD EPYC).", "r²SCAN displacements of hydrogen in our DFT code, 3 runs (246 atoms): 383 to 662 s each on 16 vCPUs (AMD EPYC, Intel Xeon)."]}